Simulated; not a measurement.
{"molecule": "ReH4", "what": "How rhenium tetrahydride ionises, takes up an electron and breaks into ions, in the gas", "formula": "H4Re", "about": "Each species is calculated as one molecule in vacuum, in its lowest form found. Molecules are chosen to fill series, and some have never been made.", "series": ["The ions of MH4, in the gas", "The ions of ReX4, in the gas", "The ions of ReHₙ, in the gas", "Ions by the loss of H from MH4, in the gas", "Ions by the loss of X from ReX4, in the gas", "Ions by the loss of H from ReHₙ, in the gas"], "method": {"program": "PySCF 2.15.1, with density fitting. Our own code converges most of its orbitals, by direct minimisation, moves the atoms, and does some of its sums in a faster order.", "structures": "Relaxed in ωB97X-D3(BJ) and def2-TZVP (def2-SVP on C and H past 12 atoms), with core potentials beyond Kr, and with diffuse s and p functions for an anion. Differences of its forces gave the harmonic vibrations. Hirshfeld's charges and spins rest on spherical, spin-restricted Hartree–Fock atoms in their ground configurations, with fractional fillings.", "search": "A neutral's shapes, conformers and spins were searched with the learned potential OrbMol-v2, and then with DFT. Each ion was relaxed in its likely spins, first in def2-SVP, from the neutral's structure, from forms that the potential proposed and, with up to 8 atoms, from stretched and bent ones. It's the lowest form that any start reached, even if its bonds changed. Other isomers weren't searched for, and may lie lower.", "energies": "Differences of single points on those structures, with all electrons and scalar relativity (X2C), in x2c-TZVPPall with diffuse s, p and d functions (on H, x2c-TZVPall with a diffuse s). Each electronic state is the lowest found in ωB97X-D3(BJ), and the other methods start from it. Open shells are unrestricted, and so is a singlet where that was found to lower it. The main method is ωB97M-V, whose VV10 term is added after convergence, and B2GP-PLYP is a double hybrid. Each species has the spin that is lowest in ωB97M-V, unless all three other functionals put another lower. PBE0, and r²SCAN more so, tend to spread a hole or an extra electron too widely, which makes such ions too stable. An anion counts only if it holds its electron, in ωB97M-V and at its own structure, since the energy of one that doesn't depends on the basis.", "CCSD(T)": "On BHandHLYP's determinant of the same state, in x2c-QZVPPall with diffuse s to f functions (on H, x2c-TZVPPall with diffuse s and p). The empty orbitals are cut to the natural ones with fillings over about 10⁻⁴, and MP2 adds the rest. The valence is correlated, with the outer core of groups 1 to 12 and the filled d shell of groups 13 and 14. It isn't extrapolated to a complete basis.", "shared_terms": "Every method's value includes the same spin–orbit shift, from two-component X2C with Boettger's screening, in a split-valence basis, with 30% exact and 70% non-collinear Slater exchange, whose spin part is scaled where a transition metal's spin would otherwise change. In tests that scaling itself lowered a state by up to 0.14 eV (2% of an ionisation energy), and which states had it isn't recorded. The shift can also miss much of a degenerate level's lowering, which matters most in small radicals of heavy metals. Adiabatic values and thresholds are for 0 K, with the same unscaled zero-point energies. Vertical ones have none. An affinity is positive where the anion lies below the neutral."}, "checks_against_measurements": ["On 24 measured vertical ionisation energies of transition metals' compounds (d⁰ and d¹⁰ halides and oxides, metallocenes and two carbonyls), ωB97M-V is off by a mean of 0.22 eV (2.3%), which passes the limit of 5% that was set beforehand, as do its trends. It had no case like this one, so this counts as unchecked.", "On 23 measured adiabatic ionisation energies of transition metals' compounds (small oxides, carbonyls, Cp compounds and three monofluorides), ωB97M-V is off by a mean of 0.22 eV (2.9%), which passes the limit of 5% that was set beforehand, as do its trends. It had no case like this one, so this counts as unchecked.", "On 36 measured adiabatic electron affinities of transition metals' compounds (mostly oxides and carbonyls, with only two halides), ωB97M-V is off by a mean of 0.20 eV (9.8%), which passes the limit of 12% that was set beforehand, as do its trends. It had no case like this one, so this counts as unchecked.", "On 14 measured vertical detachment energies (two thirds of them of metal halides' closed-shell anions), ωB97M-V is off by a mean of 0.13 eV (2.7%), but that is too few to judge. It gave no value for 1 more. Its mean signed error is -2.0%, and its largest is 0.22 eV. Its differences between related molecules are 17% off, and 5 of the 5 that are clearly not zero have the right sign. The other methods' mean errors are PBE0-D3(BJ) 11.1% on 14, r²SCAN-D4 15.0% on 14, B2GP-PLYP-D3(BJ) 5.4% on 14, CCSD(T) 1.2% on 14.", "On 16 measured thresholds of dissociative ionisation (of halomethanes, three hydrides and three carbonyls), ωB97M-V is off by a mean of 0.25 eV (2.1%), which passes the limit of 3% that was set beforehand, as do its trends. It had no case like this one, so this counts as unchecked.", "Vertical affinities and the other thresholds have no check of their own."], "check_of_the_search": "120 of these molecules, of up to 25 atoms, were drawn at random and calculated again from other starts, with twice the search. Of 63 main-group ones, 59 kept their ionisation energies and adiabatic affinity within 0.05 eV (about 0.5% of an ionisation energy), and in 1 a value changed by over 0.2 eV or only one search found the ion. Of 57 with a transition metal, 54 kept their ionisation energies and adiabatic affinity within 0.05 eV (about 0.5% of an ionisation energy), and in none a value changed by over 0.2 eV or only one search found the ion.", "check_in_a_second_code": "Psi4 1.11 repeated ωB97M-V's single points for 56 small molecules drawn at random, from its own first guess and with no search for the electronic state. Of 99 adiabatic ionisation energies and affinities, 88 agree within 0.02 eV (about 0.2% of an ionisation energy, or 1% of an affinity), and 9 differ by over 0.1 eV. In 8 of those Psi4's total energies are the higher, as they would be if it stopped in a higher state. The median difference is 0.3 meV. ", "doubts": ["Some of these results are doubtful; see the notes after them."], "ionisation": {"vertical_ionisation_energy": {"eV": {"ωB97M-V": 8.18, "PBE0-D3(BJ)": 8.06, "r²SCAN-D4": 7.98, "B2GP-PLYP-D3(BJ)": 8.12, "CCSD(T)": 8.12}, "agreement": "They agree on its sign, and span 0.20 eV (2% of ωB97M-V's).", "of_which_eV": {"spin–orbit": 0.08}}, "adiabatic_ionisation_energy": {"eV": {"ωB97M-V": 8.21, "PBE0-D3(BJ)": 8.09, "r²SCAN-D4": 8.01, "B2GP-PLYP-D3(BJ)": 8.15, "CCSD(T)": 8.16}, "agreement": "They agree on its sign, and span 0.20 eV (2% of ωB97M-V's).", "of_which_eV": {"zero-point": 0.05, "spin–orbit": 0.07}}, "the_ion's_relaxation_from_the_neutral's_structure_in_ωB97M-V_eV": -0.02, "the_orbital_that_is_emptied_in_ωB97M-V": {"percent_on": {"Re 5d": 100}, "rms_radius_Å": 1.2, "without_that_electron_it_is_a": "triplet"}}, "attachment": {"vertical_electron_affinity": {"eV": {"ωB97M-V": 1.27, "PBE0-D3(BJ)": 1.2, "r²SCAN-D4": 1.18, "B2GP-PLYP-D3(BJ)": 1.25, "CCSD(T)": 1.34}, "agreement": "They agree on its sign, and span 0.16 eV (13% of ωB97M-V's).", "of_which_eV": {"spin–orbit": 0.12}}, "adiabatic_electron_affinity": {"eV": {"ωB97M-V": 1.5, "PBE0-D3(BJ)": 1.46, "r²SCAN-D4": 1.35, "B2GP-PLYP-D3(BJ)": 1.34, "CCSD(T)": 1.55}, "agreement": "They agree on its sign, and span 0.21 eV (14% of ωB97M-V's).", "of_which_eV": {"zero-point": 0.18, "spin–orbit": -0.06}}, "anion's_vertical_detachment_energy": {"eV": {"ωB97M-V": 3.13, "PBE0-D3(BJ)": 3.02, "r²SCAN-D4": 2.96, "B2GP-PLYP-D3(BJ)": 3.09, "CCSD(T)": 3.16}, "agreement": "They agree on its sign, and span 0.20 eV (6% of ωB97M-V's).", "of_which_eV": {"spin–orbit": -0.05}}, "the_ion's_relaxation_from_the_neutral's_structure_in_ωB97M-V_eV": -0.23, "the_extra_electron's_orbital_in_the_relaxed_anion_in_ωB97M-V": {"percent_on": {"Re 5d": 50, "H 1s": 45, "beyond the free atoms' filled and partly filled shells": 5}, "rms_radius_Å": 1.7, "without_that_electron_it_is_a": "quartet"}}, "breaking": {"a_threshold_is": "The least energy that an electron has to bring, for two parts at rest in their lowest forms. An ion can appear later than that, since no barrier or rate of breaking is calculated, and attachment happens only at the molecule's resonances, which aren't calculated either. A negative threshold means that the step gives out energy. To break a bond into neutrals or an ion pair, an electron usually has to excite the molecule first, which can take several eV more than the energy given. Only the breaks that are listed were calculated, and another, such as one within a ligand or the loss of H2 or HX, may need less.", "breaks": [{"parts": [{"species": "ReH3", "name": "rhenium trihydride", "spins": {"ReH3": "quintet", "ReH3⁺": "quartet", "ReH3⁻": "quartet"}, "in_ωB97M-V_eV": {"adiabatic ionisation energy": 7.71, "adiabatic electron affinity": 1.43}}, {"species": "H", "name": "hydrogen atom", "spins": {"H": "doublet", "H⁺": "singlet", "H⁻": "singlet"}, "in_ωB97M-V_eV": {"adiabatic ionisation energy": 13.45, "adiabatic electron affinity": 0.76}}], "thresholds": [{"bond dissociation energy at 0 K": "ReH4 → ReH3 + H", "eV": {"ωB97M-V": 2.84, "PBE0-D3(BJ)": 2.69, "r²SCAN-D4": 2.86, "B2GP-PLYP-D3(BJ)": 2.8, "CCSD(T)": 2.73}, "agreement": "They agree on its sign, and span 0.17 eV (6% of ωB97M-V's).", "of_which_eV": {"zero-point": -0.29, "spin–orbit": 0.07}}, {"dissociative ionisation": "e⁻ + ReH4 → ReH3⁺ + H + 2 e⁻", "eV": {"ωB97M-V": 10.55, "PBE0-D3(BJ)": 10.41, "r²SCAN-D4": 10.53, "B2GP-PLYP-D3(BJ)": 10.44, "CCSD(T)": 10.45}, "agreement": "They agree on its sign, and span 0.14 eV (1% of ωB97M-V's).", "of_which_eV": {"zero-point": -0.24, "spin–orbit": 0.09}, "dissociation_energy_of_ReH4⁺_into_these_in_ωB97M-V_eV": 2.34}, {"dissociative ionisation": "e⁻ + ReH4 → ReH3 + H⁺ + 2 e⁻", "eV": {"ωB97M-V": 16.29, "PBE0-D3(BJ)": 16.32, "r²SCAN-D4": 16.46, "B2GP-PLYP-D3(BJ)": 16.38, "CCSD(T)": 16.33}, "agreement": "They agree on its sign, and span 0.17 eV (1% of ωB97M-V's).", "of_which_eV": {"zero-point": -0.29, "spin–orbit": 0.07}, "dissociation_energy_of_ReH4⁺_into_these_in_ωB97M-V_eV": 8.09}, {"dissociative attachment": "e⁻ + ReH4 → ReH3⁻ + H", "eV": {"ωB97M-V": 1.41, "PBE0-D3(BJ)": 1.5, "r²SCAN-D4": 1.72, "B2GP-PLYP-D3(BJ)": 1.45, "CCSD(T)": 1.37}, "agreement": "They agree on its sign, and span 0.35 eV (25% of ωB97M-V's).", "of_which_eV": {"zero-point": -0.29, "spin–orbit": 0.0}, "dissociation_energy_of_ReH4⁻_into_these_in_ωB97M-V_eV": 2.92}, {"dissociative attachment": "e⁻ + ReH4 → ReH3 + H⁻", "eV": {"ωB97M-V": 2.08, "PBE0-D3(BJ)": 2.1, "r²SCAN-D4": 2.18, "B2GP-PLYP-D3(BJ)": 2.29, "CCSD(T)": 2.0}, "agreement": "They agree on its sign, and span 0.29 eV (14% of ωB97M-V's).", "of_which_eV": {"zero-point": -0.29, "spin–orbit": 0.07}, "dissociation_energy_of_ReH4⁻_into_these_in_ωB97M-V_eV": 3.58}, {"ion pair": "e⁻ + ReH4 → ReH3⁺ + H⁻ + e⁻", "eV": {"ωB97M-V": 9.78, "PBE0-D3(BJ)": 9.83, "r²SCAN-D4": 9.85, "B2GP-PLYP-D3(BJ)": 9.93, "CCSD(T)": 9.73}, "agreement": "They agree on its sign, and span 0.20 eV (2% of ωB97M-V's).", "of_which_eV": {"zero-point": -0.24, "spin–orbit": 0.09}}]}], "notes": ["In ωB97M-V the lowest dissociative ionisation here is e⁻ + ReH4 → ReH3⁺ + H + 2 e⁻, at 10.55 eV. It's the lowest in the other methods too.", "In ωB97M-V the lowest dissociative attachment here is e⁻ + ReH4 → ReH3⁻ + H, at 1.41 eV. It's the lowest in the other methods too."]}, "structures": [{"species": "ReH4", "spin": "doublet", "⟨S²⟩_in_ωB97M-V": 0.76, "spins_relaxed": ["doublet", "quartet"], "electronic_energies_of_other_low_spins_over_this_one_eV": {"quartet": {"ωB97M-V": 0.21, "PBE0-D3(BJ)": 0.1, "r²SCAN-D4": 0.12, "B2GP-PLYP-D3(BJ)": 0.22}}, "starts_relaxed": {"by the learned potential": 34, "by DFT": 12}, "in_ωB97X-D3(BJ)": {"parts": [{"part": "Re", "count": 1, "Hirshfeld_charge_e": 0.33, "Hirshfeld_spin": 0.97}, {"part": "H", "count": 4, "distances_Å": {"Re–H": 1.645}, "Hirshfeld_charge_e": -0.08, "Hirshfeld_spin": 0.01}], "angles_degrees": {"H–Re–H": [109, 110]}, "zero_point_energy_eV": 0.725, "harmonic_wavenumbers_cm⁻¹": "424 620 629 651 774 2138 2139 2142 2186", "atoms_Å": "Re 0.000 0.000 0.000; H 0.743 -1.467 -0.038; H 1.075 1.142 0.494; H -1.265 -0.037 1.049; H -0.551 0.358 -1.507"}}, {"species": "ReH4⁺", "spin": "triplet", "⟨S²⟩_in_ωB97M-V": 2.02, "spins_relaxed": ["singlet", "triplet"], "electronic_energies_of_other_low_spins_over_this_one_eV": {"singlet": {"ωB97M-V": 0.47, "PBE0-D3(BJ)": 0.51, "r²SCAN-D4": 0.54, "B2GP-PLYP-D3(BJ)": 0.49, "note": "This is a mixture of spins (⟨S²⟩ is 1.00 in ωB97M-V), so the pure singlet's gap may differ much. It's probably about twice as large."}}, "starts_relaxed": {"by the learned potential": 40, "by DFT": 17}, "in_ωB97X-D3(BJ)": {"parts": [{"part": "Re", "count": 1, "Hirshfeld_charge_e": 0.86, "Hirshfeld_spin": 1.97}, {"part": "H", "count": 4, "distances_Å": {"Re–H": 1.627}, "Hirshfeld_charge_e": 0.04, "Hirshfeld_spin": 0.01}], "angles_degrees": {"H–Re–H": [109]}, "zero_point_energy_eV": 0.776, "harmonic_wavenumbers_cm⁻¹": "605 605 606 874 874 2237 2237 2237 2244", "atoms_Å": "Re 0.000 0.000 0.000; H 0.702 -1.467 -0.013; H 1.082 1.114 0.485; H -1.263 -0.013 1.025; H -0.521 0.366 -1.497"}}, {"species": "ReH4⁻", "spin": "quintet", "⟨S²⟩_in_ωB97M-V": 6.02, "spins_relaxed": ["singlet", "triplet", "quintet"], "electronic_energies_of_other_low_spins_over_this_one_eV": {"triplet": {"ωB97M-V": 0.15, "PBE0-D3(BJ)": 0.21, "r²SCAN-D4": 0.26, "B2GP-PLYP-D3(BJ)": 0.06}, "singlet": {"ωB97M-V": 0.19, "PBE0-D3(BJ)": 0.25, "r²SCAN-D4": 0.17, "B2GP-PLYP-D3(BJ)": 0.08}}, "starts_relaxed": {"by the learned potential": 60, "by DFT": 25}, "in_ωB97X-D3(BJ)": {"parts": [{"part": "Re", "count": 1, "Hirshfeld_charge_e": -0.14, "Hirshfeld_spin": 3.76}, {"part": "H", "count": 4, "distances_Å": {"Re–H": 1.774}, "Hirshfeld_charge_e": -0.22, "Hirshfeld_spin": 0.06}], "angles_degrees": {"H–Re–H": [92, 93, 155]}, "zero_point_energy_eV": 0.548, "harmonic_wavenumbers_cm⁻¹": "327 328 378 445 625 1561 1562 1785 1830", "atoms_Å": "Re 0.000 0.000 0.000; H 1.222 -1.191 -0.483; H 1.151 0.880 1.024; H -1.400 0.590 0.919; H -0.967 -0.283 -1.462"}}], "notes_on_the_results": {"doubts": ["The triplet of ReH3 lies too close to its quintet to be sure of its spin.", "In the reference determinant of B2GP-PLYP-D3(BJ), ReH4 at the anion's structure is a mixture of spins (⟨S²⟩ is 4.07, against 3.75 for a pure quartet), which makes B2GP-PLYP-D3(BJ) less sure."]}, "run_times": ["search over shapes, conformers and spins, with the learned potential OrbMol-v2, 2 runs (4 to 5 atoms): 20 to 25 s each on 4 vCPUs (AMD EPYC).", "ωB97X-D3(BJ) relaxations of a neutral species, with its vibrations, and its single points in four functionals and with spin–orbit coupling, and its ions at that structure, its Hartree–Fock orbitals and its dipole in small fields, in PySCF, 3 runs (1 to 5 atoms): 6 to 439 s each on 4 vCPUs (AMD EPYC).", "CCSD(T) in a quadruple-zeta basis, in PySCF, 9 runs (1 to 5 atoms): 4 to 196 s each on 4 vCPUs (AMD EPYC).", "search over the ions' shapes, conformers and spins, with the learned potential OrbMol-v2, 2 runs (4 to 5 atoms): 33 to 49 s each on 4 vCPUs (AMD EPYC).", "ωB97X-D3(BJ) relaxations of a cation, with its vibrations, and its single points in four functionals and with spin–orbit coupling, in PySCF, 3 runs (1 to 5 atoms): 4 to 313 s each on 4 vCPUs (AMD EPYC).", "ωB97X-D3(BJ) relaxations of an anion, with its vibrations, and its single points in four functionals and with spin–orbit coupling, in PySCF, 3 runs (1 to 5 atoms): 4 to 483 s each on 4 vCPUs (AMD EPYC)."]}